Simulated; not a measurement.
{"material": "amorphous SiO₂/largely crystalline HfO₂ with an oxide layer of 50% Ta and 50% Zr, at 10.9×10¹⁴ cations/cm²", "family": "thinner and thicker dipole layers between amorphous silica and largely crystalline hafnia", "design": {"dopant": "Ta", "codopant": "Zr", "share": 50, "cations": 12}, "added_cations_1e14_per_cm2": {"Ta": 5.44, "Zr": 5.44}, "method": "Learned potentials made this structure. NEP89 quenched the two films, and PET-MAD relaxed them, and then, with every mass set to 25 u, melted the middle of the stack at 5000 K, held it at 3200 K for 4.5 ps, cooled it to 1400 K in 9 ps and then to 100 K, and relaxed it. r²SCAN at 500 eV (PAW, Γ point, dipole correction) then relaxed it for up to 12 steps, towards 0.12 eV/Å. Atoms tagged 0 stayed where the potentials put them, and those tagged 2 moved as one body. The undoped stacks' and crystalline oxides' values were calculated beforehand in the DFT code, with the same PAW files. A threshold shift is the vacuum step of a blank, which is the same stack with a layer of HfO₂, less this stack's. The blank's layer has as many cations as this one. What HSE06 adds to the blank is taken from a blank with eight. No cell was tested for whether bonds still join the silica to the hafnia.", "check_against_measurements": "At this dose the method failed its check. With La, Al and Y, mean shifts from the blank were 0.37 V off, where predicting no shift gives 0.29, though the three came out in the measured order. From the stack with no layer, which wasn't the check's zero, they were 0.20 V off. The measured values were interpolated or scaled from other doses, and the other elements and quantities are unchecked at this one. Measured with Ta alone, in other stacks: about +0.1 V from a cap of unknown dose (Sato et al., VLSI Symposium 2008). No measured shift was compared for Zr.", "limits": "There is no silicon channel, gate metal or fixed charge, and the layer was put at the interface by hand. The potentials have no explicit long-range electrostatics. PET-MAD's energies favour large dipoles more than r²SCAN's do, so it probably exaggerates differences between layers. The slab's free faces can set its gap. The melt's height is fixed by an assumed volume for each oxide, which the added thickness mostly repeats.", "note": "This is one small glass. Its step scatters from glass to glass by 0.6 to 1.2 V, depending on the layer, so only the mean of many is a prediction. A state's shares are as the DFT code divides it among the atoms, and another division would give other shares.", "zero_of_the_shifts": "The blank only adds HfO₂ to HfO₂, which should shift nothing, yet its vacuum step lies 0.41 ± 0.05 V from that of the stack with no layer, for an unknown cause. So the zero of these shifts is unsure by about that much, and those from the blank were mostly more negative than the measured ones. This layer's mean shift is negative from the blank and positive from the stack with no layer, so the calculation doesn't show which way it moves a threshold.", "threshold_shift_of_all_cells_V": {"mean": -0.177, "standard_error": 0.065, "cells": 128, "mean_from_the_stack_with_no_layer": 0.232}, "r2SCAN": {"vacuum_step_hafnia_less_silica_eV": -2.442, "slab_gap_eV": 2.533, "highest_filled_state_shares": {"O": 0.95, "Si": 0.05, "Hf": 0.0, "Ta": 0.0, "Zr": 0.0}, "lowest_empty_state_shares": {"O": 0.34, "Si": 0.0, "Hf": 0.03, "Ta": 0.56, "Zr": 0.07}, "threshold_shift_V": 1.413, "largest_force_left_eV_per_angstrom": 0.09, "dopants": {"Ta": {"effective_coordination_number": 4.93, "oxygen_bond_angstrom": 1.927, "share_of_its_oxygens_on_Si": 0.15, "share_of_its_oxygens_on_Hf": 0.5}, "Zr": {"effective_coordination_number": 5.4, "oxygen_bond_angstrom": 2.101, "share_of_its_oxygens_on_Si": 0.38, "share_of_its_oxygens_on_Hf": 0.29}}, "Si_O_Si_bridges": 42, "oxygens_on_one_Si": 13, "O_O_bonds": 0}, "structure_from_the_learned_potentials": {"cell_angstrom": [10.5, 10.5, 31.0], "elements": "O Si O Si O O Si Si O Si O Si O O O O Si O O O O Si Si O O O Si O O O O O Si O O O O Si O O O O Si O O Si Si Si O O O Si O O Si O O O O O O Si Si O O O O O Si Si Si Si O Hf O O Hf O O O Hf Hf O O O Hf O Hf O Hf O O Hf O O O O Hf O O O O O Hf Hf O O Hf Hf O O Hf Hf O Hf O O Hf O O O O O O O O Hf O Hf O Hf O O O O O O Hf O O O Hf Hf Hf Ta O O O O Zr O O O O O Ta Ta O Zr Zr O O Ta O Zr O Ta O O O Ta O O O O Zr O O O O O O Zr", "tags": "001110000111110001010111100110010101011101101011111100110110000000000011112222222112121111212222121111112121222222222121111222211122121211112111111111111111111111111111111111111111111", "positions_angstrom": [[10.264, 2.8, 5.494], [2.263, 7.018, 7.038], [3.325, 2.011, 13.026], [6.996, 0.356, 12.605], [4.225, 6.867, 10.668], [3.798, 2.827, 8.283], [10.419, 5.594, 7.534], [8.931, 3.667, 6.003], [3.517, 6.931, 6.035], [5.046, 2.803, 15.858], [4.837, 1.573, 10.068], [3.861, 3.02, 9.951], [5.015, 3.37, 14.344], [4.535, 9.471, 10.538], [2.628, 7.058, 8.619], [5.298, 7.05, 7.859], [6.586, 6.3, 8.451], [8.563, 0.715, 13.034], [7.691, 7.498, 8.516], [8.799, 7.16, 10.735], [1.378, 5.684, 6.855], [1.422, 5.808, 12.389], [4.787, 8.146, 11.415], [7.486, 5.655, 12.493], [0.33, 10.402, 11.155], [4.754, 1.205, 6.342], [3.985, 2.627, 6.679], [9.498, 1.644, 9.636], [3.948, 10.405, 18.314], [5.816, 10.239, 8.312], [1.142, 0.468, 6.124], [6.673, 10.018, 14.02], [9.658, 3.0, 8.564], [4.03, 8.244, 12.847], [2.437, 2.69, 6.13], [0.714, 2.308, 12.832], [10.167, 6.987, 8.31], [7.317, 6.595, 11.194], [4.682, 3.536, 11.486], [6.784, 0.018, 11.028], [7.506, 3.908, 5.216], [1.7, 6.43, 10.95], [5.504, 0.136, 9.921], [3.308, 9.922, 7.434], [9.064, 3.605, 14.299], [5.055, 7.336, 6.272], [10.348, 0.094, 9.593], [9.079, 7.799, 9.242], [6.627, 5.747, 9.978], [10.231, 1.376, 14.858], [9.247, 9.399, 9.335], [4.827, 2.676, 12.838], [1.452, 8.335, 6.53], [1.031, 9.946, 8.531], [2.987, 6.175, 9.927], [2.388, 2.478, 10.611], [5.306, 8.948, 6.048], [3.365, 4.657, 9.699], [6.372, 7.847, 11.638], [5.923, 6.235, 5.406], [10.247, 4.506, 8.716], [1.723, 9.815, 7.109], [6.281, 4.722, 5.978], [6.855, 5.044, 7.467], [4.933, 3.802, 6.05], [8.547, 2.899, 7.386], [9.44, 5.187, 6.313], [0.447, 2.175, 7.979], [0.943, 2.064, 6.409], [4.836, 10.209, 7.007], [2.178, 2.786, 12.165], [0.019, 2.863, 14.26], [1.873, 0.536, 19.928], [0.547, 9.293, 20.304], [0.64, 6.394, 25.72], [0.635, 8.836, 25.782], [9.39, 2.448, 25.359], [2.386, 6.443, 23.761], [4.135, 6.393, 25.718], [2.387, 1.196, 23.777], [2.386, 7.689, 25.35], [7.689, 3.852, 20.606], [9.41, 8.134, 20.087], [9.386, 9.168, 23.968], [7.748, 0.01, 22.131], [5.889, 2.448, 25.359], [5.94, 7.514, 19.487], [6.056, 1.072, 21.618], [3.713, 7.51, 17.999], [2.332, 6.783, 21.648], [5.883, 6.447, 23.761], [9.304, 5.201, 20.276], [0.639, 5.03, 24.243], [2.387, 3.914, 23.962], [7.638, 8.836, 25.784], [0.637, 3.592, 25.778], [0.586, 0.003, 22.061], [9.387, 7.692, 25.352], [5.206, 2.891, 21.58], [1.635, 5.918, 19.881], [0.625, 7.876, 21.847], [1.092, 3.837, 15.014], [2.538, 3.303, 20.885], [9.308, 6.739, 21.635], [4.137, 10.282, 24.26], [0.469, 2.542, 21.871], [9.39, 6.444, 23.765], [0.569, 4.049, 20.459], [7.638, 10.284, 24.262], [5.888, 3.918, 23.964], [7.638, 1.15, 25.736], [2.388, 2.446, 25.36], [0.637, 10.282, 24.26], [9.391, 3.914, 23.96], [7.64, 5.03, 24.241], [0.64, 1.149, 25.736], [4.135, 8.834, 25.78], [9.324, 1.304, 21.664], [4.138, 1.148, 25.735], [10.195, 6.197, 15.488], [3.999, 5.311, 21.886], [4.218, 2.343, 19.131], [6.056, 4.969, 20.155], [5.888, 9.172, 23.972], [7.641, 3.593, 25.774], [5.888, 1.2, 23.777], [5.886, 7.69, 25.35], [4.081, 0.369, 22.022], [7.599, 8.639, 19.248], [3.693, 2.151, 16.494], [4.137, 5.03, 24.243], [2.386, 9.168, 23.969], [7.51, 7.735, 21.476], [9.388, 1.195, 23.779], [2.338, 8.307, 19.979], [7.635, 6.395, 25.714], [8.051, 7.388, 14.914], [2.264, 1.397, 21.69], [0.714, 5.303, 22.129], [3.923, 5.052, 18.788], [4.136, 3.591, 25.776], [2.626, 1.448, 18.08], [4.376, 8.798, 19.6], [5.914, 6.568, 21.515], [10.058, 1.592, 18.36], [6.136, 1.714, 12.884], [2.041, 6.616, 13.726], [8.378, 7.963, 17.558], [0.856, 0.627, 17.43], [5.782, 1.01, 18.288], [7.781, 2.545, 22.06], [6.819, 2.03, 19.671], [10.357, 5.698, 12.758], [8.486, 9.911, 15.921], [0.55, 8.403, 18.134], [1.542, 5.63, 15.518], [4.282, 3.928, 20.349], [3.504, 5.622, 15.794], [9.797, 8.191, 16.029], [8.117, 1.115, 15.161], [2.104, 9.934, 13.946], [9.386, 2.746, 19.95], [4.731, 5.733, 17.179], [6.228, 1.661, 16.167], [0.183, 10.493, 13.138], [4.24, 7.82, 21.463], [3.015, 8.434, 14.429], [2.14, 4.372, 12.5], [5.946, 10.128, 20.064], [8.778, 1.924, 17.109], [1.868, 7.112, 18.28], [6.545, 9.724, 17.671], [5.543, 4.056, 16.796], [1.348, 5.5, 17.397], [10.209, 8.921, 14.179], [8.794, 5.665, 13.933], [6.046, 6.88, 16.65], [7.616, 5.276, 22.154], [1.785, 7.678, 15.995], [4.51, 8.805, 15.439], [1.038, 2.881, 18.642], [9.525, 0.216, 19.699], [6.648, 8.656, 15.781]]}, "structure_after_r2SCAN": {"cell_angstrom": [10.5, 10.5, 31.0], "elements": "O Si O Si O O Si Si O Si O Si O O O O Si O O O O Si Si O O O Si O O O O O Si O O O O Si O O O O Si O O Si Si Si O O O Si O O Si O O O O O O Si Si O O O O O Si Si Si Si O Hf O O Hf O O O Hf Hf O O O Hf O Hf O Hf O O Hf O O O O Hf O O O O O Hf Hf O O Hf Hf O O Hf Hf O Hf O O Hf O O O O O O O O Hf O Hf O Hf O O O O O O Hf O O O Hf Hf Hf Ta O O O O Zr O O O O O Ta Ta O Zr Zr O O Ta O Zr O Ta O O O Ta O O O O Zr O O O O O O Zr", "tags": "001110000111110001010111100110010101011101101011111100110110000000000011112222222112121111212222121111112121222222222121111222211122121211112111111111111111111111111111111111111111111", "positions_angstrom": [[10.264, 2.8, 5.494], [2.263, 7.018, 7.038], [3.45, 2.157, 12.962], [7.025, 0.433, 12.429], [4.191, 6.821, 10.692], [3.798, 2.827, 8.283], [10.419, 5.594, 7.534], [8.931, 3.667, 6.003], [3.517, 6.931, 6.035], [5.109, 3.041, 15.582], [4.735, 1.537, 10.087], [3.848, 3.047, 9.906], [5.16, 3.634, 14.089], [4.507, 9.438, 10.46], [2.628, 7.058, 8.619], [5.298, 7.05, 7.859], [6.586, 6.3, 8.451], [8.595, 0.765, 12.84], [7.691, 7.498, 8.516], [8.802, 7.171, 10.726], [1.378, 5.684, 6.855], [1.397, 5.855, 12.302], [4.772, 8.136, 11.351], [7.472, 5.663, 12.445], [0.399, 10.447, 11.073], [4.754, 1.205, 6.342], [3.985, 2.627, 6.679], [9.479, 1.654, 9.622], [3.867, 10.613, 17.937], [5.816, 10.239, 8.312], [1.142, 0.468, 6.124], [6.632, 10.09, 13.792], [9.658, 3.0, 8.564], [4.022, 8.304, 12.772], [2.437, 2.69, 6.13], [0.771, 2.421, 12.745], [10.167, 6.987, 8.31], [7.313, 6.617, 11.156], [4.78, 3.618, 11.298], [6.763, 0.051, 10.897], [7.506, 3.908, 5.216], [1.625, 6.432, 10.849], [5.443, 0.138, 9.872], [3.308, 9.922, 7.434], [9.024, 3.583, 14.186], [5.055, 7.336, 6.272], [10.345, 0.12, 9.54], [9.086, 7.81, 9.227], [6.624, 5.743, 9.968], [10.24, 1.417, 14.687], [9.248, 9.409, 9.336], [4.941, 2.807, 12.665], [1.452, 8.335, 6.53], [1.031, 9.946, 8.531], [2.963, 6.167, 9.901], [2.387, 2.55, 10.605], [5.306, 8.948, 6.048], [3.308, 4.664, 9.639], [6.358, 7.861, 11.58], [5.923, 6.235, 5.406], [10.247, 4.506, 8.716], [1.723, 9.815, 7.109], [6.281, 4.722, 5.978], [6.855, 5.044, 7.467], [4.933, 3.802, 6.05], [8.547, 2.899, 7.386], [9.44, 5.187, 6.313], [0.447, 2.175, 7.979], [0.943, 2.064, 6.409], [4.836, 10.209, 7.007], [2.246, 2.897, 12.146], [0.018, 2.917, 14.145], [1.789, 0.765, 19.532], [0.495, 9.51, 19.922], [0.577, 6.633, 25.297], [0.572, 9.074, 25.359], [9.326, 2.687, 24.936], [2.322, 6.682, 23.338], [4.072, 6.632, 25.296], [2.324, 1.434, 23.354], [2.323, 7.928, 24.928], [7.617, 4.075, 20.191], [9.359, 8.366, 19.747], [9.323, 9.407, 23.546], [7.681, 0.245, 21.701], [5.826, 2.686, 24.936], [5.892, 7.759, 19.135], [5.992, 1.326, 21.21], [3.717, 7.7, 17.688], [2.289, 7.022, 21.247], [5.82, 6.686, 23.338], [9.245, 5.425, 19.854], [0.576, 5.269, 23.82], [2.324, 4.152, 23.539], [7.574, 9.075, 25.361], [0.574, 3.831, 25.355], [0.525, 0.243, 21.66], [9.323, 7.93, 24.929], [5.239, 3.181, 21.189], [1.576, 6.156, 19.524], [0.593, 8.114, 21.467], [1.047, 3.862, 14.974], [2.474, 3.558, 20.557], [9.279, 6.947, 21.228], [4.074, 10.521, 23.837], [0.4, 2.781, 21.46], [9.326, 6.682, 23.342], [0.512, 4.283, 20.046], [7.575, 10.522, 23.839], [5.825, 4.157, 23.541], [7.575, 1.389, 25.314], [2.324, 2.684, 24.937], [0.574, 10.521, 23.837], [9.328, 4.152, 23.537], [7.577, 5.269, 23.818], [0.577, 1.387, 25.313], [4.072, 9.073, 25.357], [9.264, 1.54, 21.253], [4.075, 1.387, 25.312], [10.185, 6.303, 15.353], [3.958, 5.537, 21.504], [4.111, 2.513, 18.849], [5.996, 5.198, 19.708], [5.825, 9.411, 23.549], [7.577, 3.832, 25.351], [5.824, 1.438, 23.354], [5.823, 7.929, 24.928], [4.016, 0.622, 21.604], [7.536, 8.916, 18.974], [3.753, 2.382, 16.195], [4.074, 5.268, 23.82], [2.323, 9.407, 23.546], [7.456, 7.958, 21.1], [9.325, 1.433, 23.356], [2.287, 8.554, 19.581], [7.572, 6.634, 25.292], [8.069, 7.5, 14.704], [2.189, 1.639, 21.277], [0.619, 5.542, 21.722], [3.826, 5.256, 18.449], [4.073, 3.83, 25.353], [2.562, 1.65, 17.688], [4.319, 9.031, 19.234], [5.863, 6.786, 21.094], [10.017, 1.802, 18.001], [6.26, 1.849, 12.769], [1.947, 6.785, 13.573], [8.248, 8.178, 17.288], [0.814, 0.823, 17.068], [5.69, 1.231, 17.909], [7.74, 2.782, 21.656], [6.755, 2.248, 19.272], [10.36, 5.593, 12.721], [8.486, 10.083, 15.64], [0.46, 8.587, 17.797], [1.513, 5.702, 15.267], [4.211, 4.145, 19.978], [3.507, 5.74, 15.492], [9.731, 8.332, 15.821], [8.107, 1.312, 14.893], [2.145, 10.147, 13.833], [9.327, 2.969, 19.546], [4.718, 5.916, 16.876], [6.237, 1.86, 15.871], [0.225, 10.57, 13.017], [4.18, 8.043, 21.084], [2.998, 8.608, 14.306], [2.242, 4.486, 12.519], [5.868, 10.362, 19.697], [8.747, 2.188, 16.769], [1.852, 7.344, 17.902], [6.488, 9.964, 17.344], [5.602, 4.249, 16.572], [1.393, 5.643, 17.137], [10.278, 8.958, 13.995], [8.76, 5.694, 13.876], [6.016, 7.047, 16.314], [7.552, 5.502, 21.728], [1.808, 7.79, 15.823], [4.476, 9.023, 15.295], [1.007, 3.083, 18.278], [9.445, 0.42, 19.31], [6.645, 8.831, 15.529]]}, "run_times": ["melt and quench of 2 cells with the learned potential PET-MAD, 64 runs (183 atoms): 2,191 to 5,471 s each on 4 vCPUs (AMD EPYC, Intel Xeon).", "r²SCAN relaxation, 128 runs (183 atoms): 156 to 1,100 s each on 16 vCPUs (AMD EPYC, Intel Xeon).", "HSE06 single point, 4 runs (183 atoms): 549 to 808 s each on 16 vCPUs (AMD EPYC)."]}